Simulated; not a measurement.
{"formula": "CoAl6", "space_group": "Cmcm", "property": "phonon-limited electrical resistivity", "method": {"name": "An attempt at harmonic phonons and their coupling to the electrons by linear response in r²SCAN, without spin–orbit coupling", "program": "dft", "known_error": "In our tests, several metals that have been made had an imaginary phonon in PBEsol, and of the 48 that didn't, three had one in r²SCAN."}, "notes": ["The remaining notes are on the crystal's structure and ground state.", "r²SCAN puts the magnetic metals Cr, Fe and Co too low in energy beside many of their compounds, so one that has been made can seem unstable, most of all where that element is among its competing phases."], "values": {"resistivity_300K_microohm_cm": null}, "structure": {"cell": {"a": 7.394, "b": 6.383, "c": 8.694}, "sites": [["Co", "4c", 0, 0.0365, 0.25], ["Al", "8e", 0.1792, 0, 0], ["Al", "8f", 0, 0.3538, 0.0997], ["Al", "8g", 0.1814, 0.7055, 0.25]], "relaxed_in": "r²SCAN", "starting_structure": "a calculated one from the Alexandria database"}, "ground_state": {"method": "r²SCAN", "program": "dft", "energy_above_hull_meV_per_atom": 59, "magnetic_order": "none"}, "notes_on_the_results": {"notes": ["No value is given. In r²SCAN it has an imaginary harmonic phonon, of 2.8i meV at q = (0.5, 0, 0) in the reciprocal axes of the cell that is given, but the energy's curvature along that mode is only −0.054 eV/Å². That is small enough to be an error of the meshes or the functional. In that phonon, Al has 97% of the atoms' mean square displacement. That displacement is 65% along c and 32% along b. Of the mean square motion between Al and its nearest neighbours (Al and Co), 2% is along the bonds and the rest across them. The run stops at the first phonon past about 2.5i meV, so any that it hadn't reached may be more strongly imaginary. There were 4 runs, in which the phonons' mesh, the k-points and the Fermi surface's mesh stood for supercells of the following widths. At 11, 34 and 91 Å, some phonons came out imaginary between the calculated wavevectors. At 13, 38 and 102 Å, the same happened. At 15, 31 and 93 Å, a calculated phonon was imaginary, at 2.9i meV. At 15, 46 and 93 Å, a calculated phonon was imaginary, at 2.8i meV."]}, "run_times": {"this_property": ["r²SCAN single point, 2 runs (14 atoms): 6 s (48 k-points) and 29 s (500 k-points) on 4 vCPUs (Intel Xeon).", "r²SCAN relaxation (14 atoms, 192 k-points, 2 steps): 7 s on 16 vCPUs (AMD EPYC).", "r²SCAN DFPT electron–phonon coupling with its ground state, Boltzmann resistivity and Eliashberg equations, stopped early after an imaginary phonon, 4 runs (14 atoms): from 13 min (128 k-points, 16-point q-mesh) to 70 min (216 k-points, 8-point q-mesh) on 60 vCPUs (Intel Xeon), summing to 3.2 h.", "Together these used 189 vCPU-hours."]}}